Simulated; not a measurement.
{"formula": "Ge7Si9", "space_group": "P1", "property": "refractive index and optical absorption", "method": {"name": "r²SCAN by independent particles, moved to HSE06's gap, without excitons, local fields, phonons or spin–orbit coupling", "program": "dft", "known_error": "In our tests on 54 crystals with direct gaps over 1.2 eV, it missed the refractive index measured below the gap by 3% on average, while Abbe numbers were about a quarter too high, and absorption near the edge was often only half the measured."}, "notes": ["The onsets share the error of HSE06's gap. In our tests on 150 semiconductors to which it gave 1 to 4 eV, HSE06 missed the measured gap by 0.3 eV on average, and was up to about 1 eV too narrow in ionic ones."], "caution": "Some of these results are doubtful; see the notes after them.", "structure": {"cell": {"a": 7.828, "b": 7.829, "c": 11.069, "alpha": 89.99, "beta": 90, "gamma": 90}, "sites": [["Ge", "1a", 0, 0, 0], ["Ge", "1a", 0.0006, 0.0043, 0.5034], ["Ge", "1a", 0.0023, 0.7458, 0.6272], ["Ge", "1a", 0.2457, 0.7484, 0.2486], ["Ge", "1a", 0.2487, 0.4961, 0.377], ["Ge", "1a", 0.2521, 0.0038, 0.3738], ["Ge", "1a", 0.4963, 0.2509, 0.6256], ["Ge", "1a", 0.4981, 0.0045, 0.9979], ["Ge", "1a", 0.4991, 0.7458, 0.122], ["Ge", "1a", 0.7452, 0.7487, 0.7531], ["Ge", "1a", 0.7463, 0.0005, 0.3769], ["Ge", "1a", 0.7481, 0.2548, 0.2487], ["Ge", "1a", 0.7524, 0.2514, 0.7525], ["Ge", "1a", 0.7525, 0.7451, 0.2507], ["Si", "1a", 0.0004, 0.4999, 0.9997], ["Si", "1a", 0.002, 0.2535, 0.1246], ["Si", "1a", 0.0018, 0.2542, 0.6276], ["Si", "1a", 0.2462, 0.2519, 0.7518], ["Si", "1a", 0.2485, 0.0005, 0.8713], ["Si", "1a", 0.2491, 0.4995, 0.8754], ["Si", "1a", 0.2499, 0.2517, 0.2468], ["Si", "1a", 0.2525, 0.7482, 0.7522], ["Si", "1a", 0.4959, 0.2542, 0.124], ["Si", "1a", 0.4958, 0.749, 0.6252], ["Si", "1a", 0.4977, 0.4958, 0.9977], ["Si", "1a", 0.4976, 0.9974, 0.5027], ["Si", "1a", 0.5007, 0.5025, 0.5011], ["Si", "1a", 0.749, 0.4989, 0.8796], ["Si", "1a", 0.7496, 0.001, 0.8756], ["Si", "1a", 0.7494, 0.4993, 0.3797], ["Si", "1a", 0.9974, 0.496, 0.5017], ["Si", "1a", 0.9991, 0.7463, 0.1227]], "relaxed_in": "r²SCAN", "starting_structure": "a calculated one from the Open Quantum Materials Database"}, "values": {"refractive_index_at_long_wavelengths": 3.49, "electronic_permittivity": 12.2, "refractive_index_at_589_nm": 4.09, "refractive_index_at_589_nm_by_polarisation": {"at 15° from c": 4.08, "at 32° from a": 4.1, "at 29° from b": 4.1}, "birefringence_at_long_wavelengths": 0.005, "birefringence_at_589_nm": 0.017, "abbe_number": null, "onset_of_direct_absorption_at_1_per_μm_eV": 2.32, "onset_above_band_gap_eV": 1.3, "onset_of_direct_absorption_at_10_per_μm_eV": 2.71, "direct_absorption_at_589_nm_per_μm": 0.49, "efficiency_of_an_ideal_solar_cell_0.5_μm_thick_by_direct_absorption_percent": 9.3}, "ground_state": {"method": "r²SCAN", "program": "dft", "energy_above_hull_meV_per_atom": 9, "magnetic_order": "none"}, "notes_on_the_results": {"notes": ["Every transition is moved up by 0.34 eV, which makes the least direct gap 1.12 eV, as in HSE06. The band gap in HSE06 is 1.02 eV, and without phonons nothing is absorbed between the two.", "The transition across r²SCAN's least direct gap, at Γ, is weak: its Kane energy 2|p|²/m is 0.01 eV, as a mean over polarisations. Several states lie at each end, and the Kane energy is summed over those at one end. The first transition at that point whose mean Kane energy is 1 eV or more lies 1.36 eV higher.", "Direct absorption that is under 1 per μm, but can still matter in a thick piece, begins at the least direct gap of 1.12 eV.", "Some polarisation reaches 1 per μm at 2.27 eV, and at 2.39 eV all of them do, a spread of 0.13 eV. The first polarisation lies nearly perpendicular to the bc plane and the last at 36° from b, 87° apart.", "Up to 8 eV, the mean ε₂, smoothed by 0.1 eV, has a peak of 39 at 4.4 eV.", "Light of 589 nm lies above the direct gap, so the index there is the real part of a complex one, which we haven't tested and which can change fast with the wavelength. The mean index rises by 0.7614 from 656 to 486 nm, for an Abbe number of 4.1, which doesn't count, since the crystal absorbs at or near those wavelengths.", "Sunlight (AM1.5G) offers 47.1 mA/cm² above the band gap of 1.02 eV, of which a film 500 nm thick on a mirror, with no reflection at its front, absorbs 14.4 by direct transitions. With only the radiative loss of a perfect absorber with that gap, a film's efficiency would be 9.3%.", "Spin–orbit coupling, which is left out, narrows the band gap by 0.05 eV, and may move the onsets by as much.", "The remaining notes are on the crystal's structure and ground state.", "At its size, the gap in r²SCAN is typically 20 to 40% too narrow, by our tests, and can be under half the real one."]}, "run_times": {"this_property": ["HSE06 single point with band energies (32 atoms, 18 k-points, bands at 7 k-points): 56 s on 32 vCPUs (AMD EPYC).", "r²SCAN single point with independent-particle optics (32 atoms, 60 k-points, 30-point k-mesh for the optics, 262 bands, k·p interpolation between the k-points): 1.7 min on 16 vCPUs (AMD EPYC).", "r²SCAN single point with independent-particle optics (32 atoms, 60 k-points, 1 k-point for the optics, 45 empty bands): 76 s on 16 vCPUs (AMD EPYC).", "Together these used 78 vCPU-minutes."]}}